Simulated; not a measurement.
{"formula": "K7NaZn2O6", "space_group": "P-1", "property": "orbital make-up of the electronic states", "method": {"name": "r²SCAN, with Löwdin's projections of the states", "program": "our DFT code", "known_error": "In our tests on 61 crystals, our DFT code and VASP agreed within 0.05 eV on a centre and 1 point on a share nine times in ten, but another choice of orbitals often changes a share by 10 to 60% of itself, and typically moves a centre by 0.1 eV, or by 0.3 for an early metal's d and 0.7 for a metal's p."}, "notes": ["Our DFT code projects the states on free atoms' orbitals, made orthogonal by Löwdin's method, and our own script averages over energy, so counts and shares are approximate.", "A shell's centre is the mean energy of the middle 80% of its filled states, over all its element's atoms, and its marks are the means around their 10% and 90% points. Its count includes its share of the bonds, so a formally empty shell has one too.", "What a shell has below the lowest energy that is counted, as in the 2s bands of N, O and F, is left out, so its count can be short.", "In our tests against measurement (in arXiv:1505.05245 and arXiv:2007.11150), r²SCAN put the d states of Zn and Cd 1.6 to 3.2 eV too high.", "Energies are from the valence-band top, and states are counted down to −12 eV, or −17 for K 3p and Zn 3d. A shell may have gaps between its marks, so its centre is a mean and needn't be a level. Weight in a distant band can pull a mark far out, and the centre too.", "The shares of the highest filled and the lowest empty state are means over any states that are degenerate with them. Those within 0.3 eV can differ, since a flatter band nearby can outweigh that state.", "The remaining notes are on the crystal's structure and ground state.", "The gap of an oxide of Zn, Cd, In or tetravalent Sn in r²SCAN is often half the real one."], "caution": "Some of these results are doubtful; see the notes after them.", "structure": {"cell": {"a": 6.78, "b": 8.967, "c": 10.886, "alpha": 106.58, "beta": 90.64, "gamma": 109.18}, "sites": [["K", "2i", 0.0016, 0.3665, 0.313], ["K", "2i", 0.0025, 0.007, 0.3039], ["K", "2i", 0.0591, 0.8435, 0.0186], ["K", "2i", 0.2791, 0.5619, 0.0902], ["K", "2i", 0.4516, 0.1656, 0.5953], ["K", "2i", 0.4828, 0.6427, 0.63], ["K", "2i", 0.4978, -0.0002, 0.8054], ["Na", "2i", 0.199, 0.3924, 0.7845], ["Zn", "2i", 0.0814, 0.7574, 0.4394], ["Zn", "2i", 0.4182, 0.2492, 0.058], ["O", "2i", 0.164, 0.7584, 0.2728], ["O", "2i", 0.2106, 0.3326, 0.5504], ["O", "2i", 0.2175, 0.178, 0.1665], ["O", "2i", 0.2796, 0.8422, 0.5863], ["O", "2i", 0.2919, 0.6796, 0.8844], ["O", "2i", 0.3228, 0.2466, 0.8916]], "relaxed_in": "r²SCAN", "starting_structure": "a guess, made by putting other elements into another crystal's structure, and relaxing or resizing it with learned potentials"}, "values": {"filled_shells": {"K 3p": {"electrons_per_atom": 6.0, "centre_eV": -13.16, "lower_mark_eV": -13.5, "upper_mark_eV": -12.8}, "Zn 3d": {"electrons_per_atom": 9.9, "centre_eV": -5.07, "lower_mark_eV": -5.2, "upper_mark_eV": -3.5}, "O 2p": {"electrons_per_atom": 5.4, "centre_eV": -1.06, "lower_mark_eV": -3.0, "upper_mark_eV": -0.1}}, "shares_within_0.3_eV_of_the_valence_band_top_percent": {"O 2p": 84, "Zn 3d": 11, "the rest": 5}, "shares_within_0.3_eV_of_the_conduction_band_bottom_percent": {"O 2p": 8, "Zn 3d": 1, "the rest": 90}, "shares_of_the_highest_filled_state_percent": {"O 2p": 86, "Zn 3d": 11, "the rest": 3}, "shares_of_the_lowest_empty_state_percent": {"O 2p": 5, "Zn 3d": 2, "the rest": 94}}, "ground_state": {"method": "r²SCAN", "program": "our DFT code", "energy_above_hull_meV_per_atom": 0, "magnetic_order": "none"}, "notes_on_the_results": {"notes": ["The highest energy at which K 3p holds most of the states is −12.70 eV, and the next band begins 7.40 eV above that.", "The rest of the states lies in shells that aren't named, such as most elements' outer s, or in no orbital, as between the atoms. At the conduction-band bottom it is so large that the named shells are a poor description. Most metals' empty p shells aren't projected on, so their neighbours' counts and shares take in part of that weight."]}, "run_times": {"this_property": ["Our DFT code, r²SCAN single point with density of states (32 atoms, 36 k-points, 378-point k-mesh for the density of states): 4.0 min on 16 vCPUs (Intel Xeon)."]}}